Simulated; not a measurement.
{"formula": "BiTaO4", "space_group": "Pnna", "property": "quasiparticle band gap", "method": {"name": "G₀W₀ from r²SCAN, without phonons or spin–orbit coupling, but for the values that name the coupling", "program": "dft", "known_error": "In our tests on 47 oxides of early transition metals, G₀W₀ from r²SCAN was nearly always too wide: by 0.3 eV on average against ten band gaps, and by 1.2 against 37 edges of absorption. With Ti, V or Cr that is probably partly because our basis is incomplete."}, "notes": ["For the gap with spin–orbit coupling, each band edge is moved as the coupling moves it in r²SCAN.", "Excitons absorb light below this gap: by some tens of meV in a covalent semiconductor, by up to several tenths of an eV in an oxide, and by 1 to 4 eV where molecular ions or separate groups, such as NO₂⁻ or VO₄³⁻, hold them.", "The DFT code gives the quasiparticle levels, and our own scripts extrapolate them in plane waves and k-points and interpolate them onto a denser mesh of k-points.", "Coordinates of k are in the reciprocal axes of the conventional cell."], "caution": "Some of these results are doubtful; see the notes after them.", "values": {"band_gap_eV": 4.62, "gap_type": "indirect, but nearly direct", "valence_top_at": "Γ", "conduction_bottom_at": "near k = (0.19, 0, 0)", "least_direct_gap_eV": 4.67, "least_direct_gap_at": "Γ", "numerical_error_eV": 0.09, "quasiparticle_weight_at_valence_top": 0.75, "quasiparticle_weight_at_conduction_bottom": 0.82, "gap_between_the_same_states_in_r²SCAN_eV": 3.54, "gap_between_the_same_states_with_bare_exchange_eV": 12.4, "band_gap_with_spin_orbit_eV": 4.37, "gap_type_with_spin_orbit": "direct, or nearly so", "conduction_bottom_with_spin_orbit_at": "Γ", "least_direct_gap_with_spin_orbit_eV": 4.37}, "measured": ["Measured on BiTaO4 (phase not stated): band gap 2.6 eV.", "Measured on BiTaO4 (P-1): band gap 2.77 eV (powder, UV-visible diffuse reflectance).", "Measured on BiTaO4 (phase not stated): band gap 2.7 eV."], "structure": {"cell": {"a": 5.66, "b": 11.801, "c": 4.985}, "sites": [["Bi", "4c", 0.25, 0, 0.2209], ["Ta", "4d", 0.6361, 0.25, 0.25], ["O", "8e", 0.0849, 0.0977, 0.9123], ["O", "8e", 0.1435, 0.6959, 0.0058]], "relaxed_in": "r²SCAN", "starting_structure": "a measured one from the Crystallography Open Database"}, "ground_state": {"method": "r²SCAN", "program": "dft", "energy_above_hull_meV_per_atom": 0, "band_gap_eV": 3.54, "band_gap_with_spin_orbit_eV": 3.27, "magnetic_order": "none"}, "notes_on_the_results": {"notes": ["At their nearest, the two edges' k-points lie 0.21 Å⁻¹ apart.", "Other k-points, in another valley or along a flat band, lie so near an edge in energy that whether the gap is direct is too close to tell. Taken at face value, the valence band is 0.04 eV lower at the zone-boundary point k = (0, 0.5, 0) than at Γ.", "On 18 k-points, with the screening and the empty bands cut off at 100 eV, G₀W₀'s gap is an unconverged 4.17 eV. Extrapolating the mesh, from 8 and 18 points, changes that by 0.00 eV. Extrapolating the basis, by runs with harder PAW files and cutoffs of up to 260 eV on a coarser mesh, and by a remainder that is fitted to higher cutoffs in small cells, changes it by +0.45 eV. An edge lies between the mesh's points, where the correction is interpolated. The numerical error is about ±0.09 eV, mostly from the basis."]}, "run_times": {"this_property": ["G₀W₀@r²SCAN quasiparticle energies with their ground state, 4 runs (24 atoms): from 13 s (2 k-points, 860 bands, 100 eV screening cutoff) to 61 s (2 k-points, 1,750 bands, 165 eV screening cutoff) on 4 vCPUs (AMD EPYC), summing to 2.4 min.", "G₀W₀@r²SCAN quasiparticle energies with their ground state, 2 runs (24 atoms): 46 s (18 k-points, 860 bands, 100 eV screening cutoff) and 77 s (2 k-points, 3,317 bands, 260 eV screening cutoff) on 16 vCPUs (AMD EPYC).", "r²SCAN single point with band energies (24 atoms, 24 k-points, bands at 7 k-points): 15 s on 4 vCPUs (AMD EPYC 9R45).", "r²SCAN+SOC single point with band energies (24 atoms, 24 k-points, with a search for the band edges over many further k-points): 20 s on 16 vCPUs (Intel Xeon).", "Together these used 49 vCPU-minutes."]}}